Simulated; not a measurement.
{"formula": "Ba3Si2B6O16", "space_group": "P-1", "property": "surface energy and band edges", "of": {"face": "(0 1 1)", "termination": "half a plane of Ba, with B at 0.34 Å beneath it as cut"}, "method": {"name": "r²SCAN on a slab, with HSE06 for the band edges that are marked so", "program": "dft", "known_error": "In our tests on ten faces, ionisation energies were on average 0.4 eV off in HSE06 and 0.8 in r²SCAN, and up to 1.1 and 1.7 too low (MgO), and seven faces' affinities 0.3 and 0.4 eV off on average, and up to 0.9 and 1.2; the surface energy is untested."}, "notes": ["The band edges are the crystal's own, and leave out the face's states in the gap.", "The cut leaves half of one plane on each side, and a face that ends in a whole plane can have very different values.", "The cut breaks 15.9 Ba–O (2.68 to 3.12 Å) and 4.0 B–O (1.48 Å) bonds per nm², for the two new faces together.", "The slab is bare and stoichiometric. A learned potential (PET-OMat) chose its cut and starting positions, from which r²SCAN relaxed it, with its middle held. A reconstruction may have been missed.", "The remaining notes are on the crystal's structure and ground state.", "The gap in r²SCAN is typically 20 to 30% too narrow, by our tests."], "caution": "Some of these results are doubtful; see the notes after them.", "values": {"surface_energy_J_per_m2": 0.72, "ionisation_energy_eV": 5.17, "electron_affinity_eV": -1.08, "ionisation_energy_hse06_eV": 6.0, "electron_affinity_hse06_eV": -1.37, "filled_surface_states_above_valence_top_eV": 0.52, "tensile_surface_stress_averaged_over_directions_N_per_m": 0.0, "outer_atoms_move_out_from_slab_middle_A": {"Ba": -0.17}}, "structure": {"cell": {"a": 5.032, "b": 7.572, "c": 8.547, "alpha": 77.17, "beta": 77.73, "gamma": 87.36}, "sites": [["Ba", "1a", 0, 0, 0], ["Ba", "2i", 0.1211, 0.5798, 0.7341], ["Si", "2i", 0.2589, 0.1738, 0.5595], ["B", "2i", 0.3167, 0.7597, 0.296], ["B", "2i", 0.469, 0.3047, 0.9755], ["B", "2i", 0.4787, 0.0916, 0.253], ["O", "2i", 0.0287, 0.7267, 0.3888], ["O", "2i", 0.2003, 0.3242, 0.9943], ["O", "2i", 0.2786, 0.972, 0.6724], ["O", "2i", 0.2847, 0.1783, 0.3665], ["O", "2i", 0.3551, 0.6391, 0.1784], ["O", "2i", 0.3655, 0.9451, 0.2048], ["O", "2i", 0.4041, 0.7715, 0.8954], ["O", "2i", 0.4987, 0.7057, 0.4147]], "relaxed_in": "r²SCAN", "starting_structure": "a measured one from the Crystallography Open Database", "slab": {"atoms": 162, "thickness_A": 18.5, "surface_cell": {"a": 10.06, "b": 10.08, "gamma": 98.4}}}, "ground_state": {"method": "r²SCAN", "program": "dft", "energy_above_hull_meV_per_atom": 0, "magnetic_order": "none"}, "notes_on_the_results": {"notes": ["The slab's lowest empty level lies 1.5 eV below the crystal's conduction band. It isn't counted as a state of the face, since it is bound by under 0.7 eV, if at all, and so probably spreads into the vacuum.", "The gap is wider than any in our tests, so the band edges may be off by more than in those.", "Another cut of this face gives 0.65 J/m²."]}, "run_times": {"this_property": ["The learned potential PET-OMat, first guess at the structure, which DFT may not use (27 atoms): 15 s on 4 vCPUs (AMD EPYC).", "The learned potential PET-OMat, screening and relaxations of candidate slabs, 4 runs: from 4.0 min (at most 128 atoms, 1 face) to 17 min (at most 128 atoms, 13 faces) on 16 vCPUs, summing to 34 min.", "r²SCAN relaxation in a fixed cell, 8 runs (cell with vacuum): from 25 s (54 atoms, 8 k-points, 6 steps) to 2.1 min (162 atoms, 4 k-points, 8 steps) on 16 vCPUs (AMD EPYC), summing to 8.4 min.", "r²SCAN single point, 15 runs: from 8 s (27 atoms, 48 k-points) to 71 s (162 atoms, 6 k-points, cell with vacuum) on 16 vCPUs (AMD EPYC), summing to 7.2 min.", "r²SCAN single point (27 atoms, 32 k-points): 18 s on 4 vCPUs (AMD EPYC).", "r²SCAN single point with band energies, 4 runs (cell with vacuum): from 64 s (81 atoms, 12 k-points, bands at 29 k-points) to 3.2 min (162 atoms, 6 k-points, bands at 17 k-points) on 16 vCPUs (AMD EPYC), summing to 8.3 min.", "r²SCAN single point with band energies (27 atoms, 24 k-points, bands at 1 k-point): 14 s on 4 vCPUs (AMD EPYC).", "HSE06 single point with band energies (27 atoms, 24 k-points, bands at 3 k-points): 26 s on 16 vCPUs (AMD EPYC).", "HSE06 single point, 2 runs (54 atoms, 6 k-points, cell with vacuum): 16 to 18 min each on 16 vCPUs (AMD EPYC).", "HSE06 single point, 2 runs (108 atoms, 4 k-points, cell with vacuum): 96 min to 1.8 h each on 32 vCPUs (AMD EPYC).", "Together these used 132 vCPU-hours.", "These runs were for 4 cuts of its faces together."]}}